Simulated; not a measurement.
{"formula": "La2CuFeO6", "space_group": "P2_1/c", "property": "magnetic ground state among collinear orders", "method": {"name": "r²SCAN+U (U = 2.5 eV on Fe)", "program": "dft", "known_error": "On oxides and halides with a U in our tests, it told rightly whether a magnet has a net moment or is an antiferromagnet in 158 of 184, missed measured ordered moments by 0.3 μB on average, and gave an order to 10 of 11 that really have none. Its competing phases and elements may have used one too. Put on one zero, their energies agreed within 0.13 meV per atom in nine of ten, but about one magnetic run in fifty ended in another state."}, "notes": ["The moments are spins alone, and a site's is that within a sphere whose radius is about 0.4 of its atom's shortest bond.", "A label such as O1 counts that element's sites, in the structure's order."], "caution": "Some of these results are doubtful; see the notes after them.", "values": {"magnetic_order": "ferrimagnetic", "kind_of_order_is_decided_in_this_method": true, "net_moment_μB_per_formula_unit": 3.0, "magnetisation_T": 0.3, "site_moments_μB": {"Cu": -0.9, "Fe": 3.76, "O1": -0.04, "O2": -0.03, "O3": -0.04}, "list_of_orders": [{"order": "parallel spins on Fe with Cu opposed", "energy_meV_per_magnetic_atom": 0}, {"order": "spins opposed in 2/5 of the Fe–Fe pairs at 5.51 Å and none at 5.53 Å", "energy_meV_per_magnetic_atom": 54}, {"order": "spins opposed in 3/10 of the Fe–Fe pairs at 5.51 Å and none at 5.53 Å", "energy_meV_per_magnetic_atom": 85}, {"order": "spins opposed in 3/5 of the Fe–Fe pairs at 5.51 Å and none at 5.53 Å", "energy_meV_per_magnetic_atom": 112}]}, "structure": {"cell": {"a": 5.529, "b": 5.503, "c": 9.547, "beta": 125.41}, "sites": [["La", "4e", 0.255, 0.0243, 0.7496], ["Cu", "2a", 0, 0, 0], ["Fe", "2d", 0.5, 0, 0.5], ["O", "4e", 0.1823, 0.0092, 0.251], ["O", "4e", 0.2628, 0.7234, 0.0367], ["O", "4e", 0.3133, 0.2251, 0.0369]], "relaxed_in": "r²SCAN+U (U = 2.5 eV on Fe)", "starting_structure": "a guess, made by putting other elements into another crystal's structure, and relaxing or resizing it with learned potentials"}, "ground_state": {"method": "r²SCAN+U", "program": "dft", "energy_above_hull_meV_per_atom": 0}, "notes_on_the_results": {"notes": ["By their coarse meshes of k-points, the list's energies can be several meV off.", "Spins are opposed in all of the Cu–Fe pairs at 3.90 Å and in none of the Cu–Cu pairs at 5.51 Å. The pairs that O bridges at over 140° are Cu–O–Fe at 3.90 Å (158 to 160°), all opposed.", "This is the lowest state found from 17 collinear starts. The list's distances and energies, per Cu or Fe atom, are from rougher runs with fewer k-points, on the structure relaxed from parallel spins. With the two compared states relaxed and with the full k-points, the best other state of short period whose large spins aren't parallel (spins opposed in 4/5 of the pairs at 5.51 Å and none at 5.53 Å) lies 120 meV per Cu or Fe atom higher. An order that turns over less often, as with two layers up and two down, or unevenly, as with one spin in four, lies closer to parallel spins, at +51 meV per Cu or Fe atom with the full k-points, but isn't counted as the best other state. At least one more order whose period is longer than the shortest in its direction lies closer too, and isn't counted either. The list leaves out further states, from +92 up.", "The crystal has moments on Cu, which has no U, and in our tests on such compounds the gap in r²SCAN+U was typically a third of HSE06's."]}}